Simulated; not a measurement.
{"formula": "LaAuSi2", "space_group": "Cmcm", "property": "optical response and colour of a metal", "method": {"name": "r²SCAN", "program": "dft", "known_error": "In our tests on 21 metals, its reflectance near 633 nm missed the measured one by 4 percentage points in the median, but by 19 to 28 in copper, TiN and AuAl₂, and in an earlier test by 38 in VN."}, "notes": ["The spectrum is that of independent particles, without local fields or spin–orbit coupling. The free electrons' damping isn't calculated, but taken as 0.1 eV. The transitions between bands are smeared by 0.1 eV, and their lifetimes, which would smooth peaks and dips, are left out.", "A reflectance is a flat surface's at normal incidence, and the colour is that of its mirror reflection in daylight. They and ε are means over polarisations. The film is free-standing and has that mean ε, and the sunlight is AM1.5G. The sphere is far smaller than the wavelength, and a value for a range is a mean over photon energy.", "r²SCAN puts the filled d bands of Au too high, so any transitions from them begin too low, in a true metal by some tenths of an eV. r²SCAN misplaces the f levels of La, so the transitions from or to them are unreliable.", "The lowest plasmon is taken as the first energy at which ε₁ rises through zero with an ε₂ under 2, or under 5 if that zero is sharp. The strongest peak of energy loss can lie far higher. Over 8 eV ε₁ often grazes zero, so the plasmon can be many eV wide, and another zero could have counted. Its energy hasn't been tested against measurement."], "values": {"unscreened_plasma_energy_of_free_electrons_eV": 4.25, "least_unscreened_plasma_energy_over_polarisations_eV": 3.87, "polarisation_of_plasmon_and_onset": "along c", "lowest_plasmon_eV": 14.23, "interband_onset_eV": null, "reflectance_percent": {"450 nm": 54, "550 nm": 54, "633 nm": 52, "650 nm": 53}, "permittivity_at_633_nm": {"ε1": 1.9, "ε2": 20}, "interband_ε2": {"0.5 eV": 49, "0.75 eV": 30, "1 eV": 25, "1.25 eV": 29, "1.5 eV": 24, "2 eV": 20, "3 eV": 15, "5 eV": 7.9}, "colour_CIELAB": {"L*": 78, "a*": -1, "b*": -1, "C*": 2}, "sunlight_absorbed_by_an_opaque_piece_percent": 42, "daylight_through_a_10_nm_film_percent": 21, "width_of_hyperbolic_range_eV": 0.0, "absorption_of_a_small_sphere_in_water_um2_per_um3": {"400 to 700 nm": 13, "700 to 1350 nm": 5.6}, "mean_interband_ε2_from_800_to_2500_nm": 30}, "structure": {"cell": {"a": 4.4, "b": 17.185, "c": 4.32}, "sites": [["La", "4c", 0, 0.0998, 0.25], ["Au", "4c", 0, 0.7547, 0.25], ["Si", "4c", 0, 0.3295, 0.25], ["Si", "4c", 0, 0.4667, 0.25]], "relaxed_in": "r²SCAN", "starting_structure": "a guess, made by putting other elements into another crystal's structure, and relaxing or resizing it with learned potentials"}, "ground_state": {"method": "r²SCAN", "program": "dft", "energy_above_hull_meV_per_atom": 45, "magnetic_order": "none"}, "notes_on_the_results": {"notes": ["The free electrons' plasma energy is 4.25 eV (3.9 along a, 4.2 along b and 4.6 along c). The plasmon is given for light polarised along c, where the crystal conducts best. That polarisation's ε₁ first rises through zero at 0.88 eV, but with an ε₂ of 27 that is too damped to count as a plasmon. The lowest zero that is sharp, or has little loss, is the plasmon at 14.23 eV.", "For light polarised along c, the ε₂ of the transitions between bands is already over 1 at 0.3 eV, the lowest energy that is looked at, so no onset is given. A clear window, in which it stays under 1 just above the plasmon, is looked for only where the plasmon lies under 5 eV.", "At 633 nm, by axis, ε is 5.4 + 16i along a, 0.04 + 19i along b and 0.29 + 26i along c. Depending on the polarisation, it reflects 46% along a, 53% along b and 57% along c, a contrast of 12 points by the unrounded values.", "The absorption of a small sphere of it in water has no strong, clear peak between 0.5 and 5 eV, but rises to 60 μm² per μm³ by 5 eV. The sphere's plasmon needs ε₁ near −3.5 and a small ε₂.", "From 0.89 eV to 1.95 eV, ε₁ is negative for one polarisation and positive for another, and that is the widest of several such stretches. But to count as hyperbolic it has to be larger in size than ε₂ in both, and no such range is 0.05 eV wide. Within that stretch it comes nearest at 1.04 eV, where ε is −5.0 + 20i along a, 5.9 + 25i along b and 3.7 + 36i along c."]}, "run_times": {"this_property": ["r²SCAN single point with independent-particle optics (8 atoms, 384 k-points, 192-point k-mesh for the optics, 112 bands, k·p interpolation between the k-points): 77 s on 4 vCPUs (AMD EPYC)."]}}